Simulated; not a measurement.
{"formula": "W3Te4Se2", "space_group": "P-6m2", "property": "infrared spectrum", "method": {"name": "r²SCAN+rVV10, from the harmonic vibrations at Γ and the Born charges, with the response to a field in r²SCAN", "program": "dft", "known_error": "In our tests of r²SCAN on 200 measured infrared and Raman lines of 41 crystals, half of the frequencies were within 1.6% and nine in ten within 7%, soft ones worst, but no intensity was compared with a measurement."}, "notes": ["By symmetry, the optical modes are 4A1′ + 4E″, seen in Raman spectra alone; 4A2″, seen in infrared spectra alone; and 4E′, seen in both Raman and infrared spectra.", "Only a few kinds of bond are examined in naming a mode's motion, so it may also stretch others.", "The lines are at their harmonic, transverse frequencies. Stability away from Γ wasn't calculated. Intensities are areas, averaged over directions and for a mole of the formula as it's written. A relative one has the largest as 100, and is null where symmetry forbids the line. Brackets give the direction of the field that is absorbed. Only the main shares of the kinetic energy are given.", "The remaining notes are on the crystal's structure and ground state.", "The ground state's two gaps alone don't show whether spin–orbit coupling has inverted the bands.", "With spin–orbit coupling a gap in r²SCAN+rVV10 is usually too narrow, unless the bands are inverted, so it needn't be nearer the real one than the gap without."], "caution": "Some of these results are doubtful; see the notes after them.", "structure": {"cell": {"a": 3.451, "c": 21.527}, "sites": [["W", "1a", 0, 0, 0], ["W", "2h", "1/3", "2/3", 0.3166], ["Te", "2g", 0, 0, 0.2314], ["Te", "2g", 0, 0, 0.4018], ["Se", "2h", "1/3", "2/3", 0.075]], "relaxed_in": "r²SCAN+rVV10", "starting_structure": "a calculated one from the Alexandria database"}, "values": {"infrared_active_lines": 8, "strongest_line_cm-1": 202, "its_intensity_km_per_mol": 243, "total_intensity_km_per_mol": 283, "highest_polar_longitudinal_frequency_cm-1": 293, "lines": [{"frequency_cm-1": 5, "symmetry": "E″", "relative_intensity": null, "raman_active": true, "kinetic_energy": "Te 58%, W 42%"}, {"frequency_cm-1": 19, "symmetry": "E′ (⊥ c)", "relative_intensity": 0, "raman_active": true, "kinetic_energy": "W 51%, Se 33%, Te 16%"}, {"frequency_cm-1": 25, "symmetry": "A1′", "relative_intensity": null, "raman_active": true, "kinetic_energy": "Te 58%, W 42%"}, {"frequency_cm-1": 31, "symmetry": "A2″ (∥ c)", "relative_intensity": 0, "raman_active": false, "kinetic_energy": "W 51%, Se 33%, Te 16%"}, {"frequency_cm-1": 124, "symmetry": "E″", "relative_intensity": null, "raman_active": true, "kinetic_energy": "Te 100%"}, {"frequency_cm-1": 124, "symmetry": "E′ (⊥ c)", "relative_intensity": 0, "raman_active": true, "kinetic_energy": "Te 100%"}, {"frequency_cm-1": 167, "symmetry": "E″", "relative_intensity": null, "raman_active": true, "kinetic_energy": "Se 100%", "motion": "stretches W–Se"}, {"frequency_cm-1": 182, "symmetry": "A2″ (∥ c)", "relative_intensity": 0, "raman_active": false, "kinetic_energy": "Te 100%", "motion": "stretches W–Te"}, {"frequency_cm-1": 183, "symmetry": "A1′", "relative_intensity": null, "raman_active": true, "kinetic_energy": "Te 100%", "motion": "stretches W–Te"}, {"frequency_cm-1": 202, "symmetry": "E″", "relative_intensity": null, "raman_active": true, "kinetic_energy": "W 58%, Te 42%", "motion": "stretches W–Te"}, {"frequency_cm-1": 202, "symmetry": "E′ (⊥ c)", "relative_intensity": 100, "raman_active": true, "kinetic_energy": "W 58%, Te 42%", "motion": "stretches W–Te"}, {"frequency_cm-1": 233, "symmetry": "E′ (⊥ c)", "relative_intensity": 9, "raman_active": true, "kinetic_energy": "Se 54%, W 46%", "motion": "stretches W–Se"}, {"frequency_cm-1": 248, "symmetry": "A1′", "relative_intensity": null, "raman_active": true, "kinetic_energy": "Se 94%", "motion": "stretches W–Se"}, {"frequency_cm-1": 249, "symmetry": "A2″ (∥ c)", "relative_intensity": 5, "raman_active": false, "kinetic_energy": "W 58%, Te 42%", "motion": "stretches W–Te"}, {"frequency_cm-1": 251, "symmetry": "A1′", "relative_intensity": null, "raman_active": true, "kinetic_energy": "W 54%, Te 40%", "motion": "stretches W–Te"}, {"frequency_cm-1": 292, "symmetry": "A2″ (∥ c)", "relative_intensity": 3, "raman_active": false, "kinetic_energy": "Se 54%, W 46%", "motion": "stretches W–Se"}]}, "ground_state": {"method": "r²SCAN+rVV10", "program": "dft", "energy_above_hull_meV_per_atom": 62, "magnetic_order": "none"}, "notes_on_the_results": {"notes": ["The Born charges, as means over directions and each element's atoms, are −1.62 for W, 0.99 for Te and 0.45 for Se. A line's dipole needn't follow from the mean Born charges, since their principal values run from −2.59 to −0.74 for W and from 0.38 to 1.29 for Te.", "The lowest vibration at Γ, at 5 cm⁻¹, is too near zero to tell whether the crystal would distort.", "In this method a strain lowers the structure's energy, so it is mechanically unstable, and these values are for it undistorted.", "Spin–orbit coupling more than halves the gap in r²SCAN+rVV10, so these values, which leave it out, may be far off.", "The remaining notes are on the crystal's structure and ground state.", "In r²SCAN+rVV10, a gap as narrow as this crystal's is often half the real one, or less."]}, "run_times": {"this_property": ["r²SCAN+rVV10 finite-difference Γ-point phonons with their ground state (9 atoms, 242 k-points): 94 s on 16 vCPUs (AMD EPYC).", "r²SCAN DFPT permittivity and Born charges with their ground state (9 atoms, 242 k-points, 1,600-point k-mesh for the field's response in a reduced basis): 3.3 min on 16 vCPUs (AMD EPYC).", "Together these used 78 vCPU-minutes."]}}